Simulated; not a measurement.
{"property": "core-level binding energies and their shifts (XPS)", "surface": "bare Si(100), with buckled dimers (p(2×2))", "species": "WOCl4 (tetrachlorooxotungsten), after a reaction on the surface. It is split into Cl2OW (bonded to the surface's Si) and 2 × Cl (bonded to the surface's Si). Within the adsorbate 2 W–Cl bonds opened.", "structure_from": "r²SCAN+rVV10 in our DFT code relaxed it, after a search with a learned potential. That search was for the whole adsorbate and met this product on the way, so other products may lie lower, and the barrier to it wasn't calculated. In that functional it lies at -4.31 eV from the clean slab and the free adsorbate.", "series": ["Core levels of the products of the adsorption of compounds of W on bare Si(100), with buckled dimers (p(2×2)), changing the ligands", "Core levels of the products of the adsorption of WOCl4 on Si(100), changing how the surface is ended"], "slab": "The slab was cut from the bulk crystal, with 7 atomic layers and an H-capped back. The lowest 2 layers and their H are held. Here its cell has 56 Si, 16 H, W, O and 4 Cl in all, on 1.18 nm², which makes 0.85 of the added species per nm². The p(2×2) buckling stands in for the real face's closely related c(4×2).", "definition": "A binding energy is the energy that takes one electron out of that atom's core shell, with the other electrons relaxed and the nuclei held, as in the main line of an X-ray photoelectron spectrum (XPS). It counts from the clean face's vacuum level, with the substrate's own lines held where they are on the clean face, as spectra are aligned in practice. A measured spectrum counts from the sample's Fermi level, and so lies several eV lower, so it's the distances between the lines here, the substrate's included, that compare with one. A shift is this line less the other, so that a positive one is a higher binding energy. Its initial-state part is the change in the depth of the shell's Kohn–Sham level without a hole, and its final-state part is the rest, which is negative where the hole is better screened. Satellites, multiplets and vibrations are left out.", "method": "Plane-wave PAW DFT in VASP 6.6.1, in r²SCAN, HSE06 and PBEsol, all on that one structure, with a cutoff of 450 eV, real-space projectors, Gaussian smearing of 0.05 eV, a shifted 2×2 mesh, and the Coulomb kernel cut off across the vacuum. The PAW files are Si_GW, H, W_sv_GW, O and Cl_GW. Each energy is the difference of two self-consistent total energies, with and without the hole (ΔSCF). The hole is spherical and has no spin, and the rest of the core is frozen. The runs have no spin. The electron leaves the slab. Our own classical correction turns the thin slab, with a hole in every cell, into a thick solid with one hole. It treats the hole as a charge in a layered dielectric (after Komsa and Pasquarello, Phys. Rev. Lett. 110, 095505, 2013), whose permittivity is the slab's own answer to a field in r²SCAN. With a hole the bands' fillings are held, with few or no empty bands, so VASP's warnings of too few bands and of their order are expected. The energy is minimised until a step gains under 3 meV, or for at most 16 steps (twice, if those still gain over 30), in PBEsol from the ground state's orbitals, and then in each other functional from the last one's. That aims at the state which grows out of the ground state, though where the hole pulls an empty level down, electrons can drift into it. HSE06 took one point of that mesh, plus r²SCAN's change from there to the whole mesh. Charges are Bader's, from critic2, and count the hole's own. They're only a rough guide to a shift, since a hole makes its atom's basin swell, and the border between two atoms of one element moves easily. So a species' gain of Bader electrons overstates what the hole draws from the slab, most of all where its atom is bonded to the surface. A bond here is a distance within about 0.4 Å of the sum of two covalent radii.", "scale": "The calculation gives only differences, so each functional is made to match one measured line of each element, which no shift depends on: W 4f7/2 at 31.4 eV from the Fermi level in tungsten (as given by the X-Ray Data Booklet), with HSE06 made to match r²SCAN on a smaller cell of it; Cl 2p3/2 at 207.39 eV in HCl gas (as given by Beach, 1985); O 1s at 539.9 eV in H2O gas (as given by Ozaki et al., 2016); Si 2p3/2 at 107.1 eV in SiH4 gas (our estimate from the 107.3 eV that Ozaki et al., 2016 give for Si 2p, which we take for the doublet's centre).", "known_errors": "Our lab check was on bare and ended faces of Si, Ge, diamond and SiC, small organic molecules on Si and Ge, and bare III–V faces. r²SCAN missed 31 measured shifts between two lines of one element in one sample by 0.12 eV on average, or 25% of their mean size (HSE06 by 0.12 eV and PBEsol by 0.14 eV), and by 0.6 at most, and had the right sign in 24 of the 25 of 0.2 eV or more. It missed 6 distances between lines of unlike elements by 0.17 eV on average, or 0.06% (HSE06 by 0.16 eV and PBEsol by 0.24 eV), and by 0.3 at most. In a change of those from one species or surface to another it missed by 0.23 eV, or 25% of the changes' mean size. That met our own marks. It had no case like this one, with such a species on this sort of substrate, so these values' errors may be larger. A transition metal's own line in a compound is less sure: r²SCAN missed 6 measured shifts of Ti, Cr, Fe and Co between gases by 0.45 eV on average, or 18% (HSE06 by 0.30 eV). The scale of W is set in a metallic crystal, and carries over to other materials less well. On such scales r²SCAN's binding energies of gases were off from measurements by -0.1 to +0.1 eV for Sn, -1.2 to -0.3 eV for Ti, -1.1 to -0.3 eV for Cr, +0.3 to +0.4 eV for Fe and +0.2 to +0.9 eV for Co (at most 0.3%), and no other element was tested. A distance between such a line and another element's has that error too, and shifts between like compounds should be surer. On the molecules by which we chose the PAW files, r²SCAN's shifts differed on average from those of all-electron PySCF, whose whole core relaxes, by 0.07 eV for W (1%; 4 molecules; 0.03 eV in the final-state part alone), 0.09 eV for Cl (3%; 7 molecules; 0.03 eV in the final-state part alone), 0.03 eV for O (2%; 8 molecules; 0.05 eV in the final-state part alone) and 0.18 eV for Si (7%; 6 molecules; 0.11 eV in the final-state part alone). In tests on a few insulators and semiconductors, a line moved by 0.03 eV on average and 0.16 at most with the holes twice as far apart, at the same coverage (21 holes, in PBEsol); by 0.03 eV on average and 0.10 at most with a thicker slab (9 holes, in PBEsol); by 0.01 eV on average and 0.08 at most with a finer k-mesh (15 holes, in PBEsol); by 0.03 eV on average and 0.13 at most with a cutoff of 600 eV and exact projectors (9 holes, in r²SCAN). No shift of a surface species from a free molecule was checked against measurements, and such a one also has the error of the face's vacuum level. The lines are for this coverage, and include the field of the species in the other cells. In three PBEsol tests outside metals, a quarter of the coverage moved a line by 0.14 to 0.37 eV, or 14 to 27% of the species' change to the vacuum level. A line also depends on its structure: bonds 0.02 Å shorter moved one molecule's Hf 4f by 0.22 eV.", "substrate": {"about": "Its own lines are of a hole on one atom near the clean slab's middle, which is only 4 Å under its outermost atoms, moved by their initial-state shifts to the mean of that element's atoms there.", "binding_energy_eV": {"Si 2p3/2": {"r²SCAN": 104.24, "HSE06": 104.29, "PBEsol": 104.34}}, "standard_deviation_of_those_atoms'_levels_in_r²SCAN_eV": {"Si": 0.17}, "electronic_permittivity_in_the_slab's_middle_in_r²SCAN": 12.1, "change_of_the_vacuum_level_from_the_clean_face's_in_r²SCAN_eV": -0.02}, "lines": [{"line": "W 4f7/2", "atom": "W1", "which_is": "W in Cl2OW, bonded to O and 2 Cl, and to Si of the surface", "atoms_like_it_with_itself": 1, "bond_lengths_ang": {"O": [1.85], "Cl": [2.23, 2.27], "surface Si": [2.33]}, "height_over_the_clean_face's_outermost_heavy_atom_ang": 1.8, "doubt": "Its energy was slow to settle, probably as electrons drifted into a level that the hole pulls down. So every functional's value may include some or all of that transfer, and a measured line may be split, or lie higher. ", "binding_energy_eV": {"r²SCAN": 37.82, "HSE06": 37.8, "PBEsol": 37.64}, "shifts": [{"from": "free WOCl4's W bonded to O and 4 Cl", "eV": {"r²SCAN": -5.07, "HSE06": -5.38, "PBEsol": -4.77}, "initial-state_part_in_r²SCAN_eV": -2.38, "final-state_part_in_r²SCAN_eV": -2.69}], "in_r²SCAN": {"bader_charge_without_and_with_the_hole_e": [1.3, 0.92], "species'_gain_of_bader_electrons_with_the_hole": 0.92, "correction_for_the_hole's_images_already_included_eV": 2.47}}, {"line": "Cl 2p3/2", "atom": "Cl2", "which_is": "Cl, bonded to Si of the surface", "atoms_like_it_with_itself": 2, "bond_lengths_ang": {"surface Si": [2.07]}, "height_over_the_clean_face's_outermost_heavy_atom_ang": 1.6, "binding_energy_eV": {"r²SCAN": 204.04, "HSE06": 203.96, "PBEsol": 203.99}, "shifts": [{"from": "free WOCl4's Cl bonded to W", "eV": {"r²SCAN": -1.96, "HSE06": -2.09, "PBEsol": -2.03}, "initial-state_part_in_r²SCAN_eV": -0.5, "final-state_part_in_r²SCAN_eV": -1.46}], "in_r²SCAN": {"bader_charge_without_and_with_the_hole_e": [-0.75, -0.03], "species'_gain_of_bader_electrons_with_the_hole": 0.18, "range_of_the_like_atoms'_initial-state_shifts_from_this_one_eV": [0.0, 0.18], "correction_for_the_hole's_images_already_included_eV": 2.62}}, {"line": "O 1s", "atom": "O3", "which_is": "O in Cl2OW, bonded to W, and to Si of the surface", "atoms_like_it_with_itself": 1, "bond_lengths_ang": {"W": [1.85], "surface Si": [1.72]}, "height_over_the_clean_face's_outermost_heavy_atom_ang": 1.4, "doubt": "Its energy was slow to settle, probably as electrons drifted into a level that the hole pulls down. So every functional's value may include some or all of that transfer, and a measured line may be split, or lie higher. ", "binding_energy_eV": {"r²SCAN": 536.66, "HSE06": 536.54, "PBEsol": 536.73}, "shifts": [{"from": "free WOCl4's O bonded to W", "eV": {"r²SCAN": -2.19, "HSE06": -2.39, "PBEsol": -2.14}, "initial-state_part_in_r²SCAN_eV": -0.48, "final-state_part_in_r²SCAN_eV": -1.71}], "in_r²SCAN": {"bader_charge_without_and_with_the_hole_e": [-1.28, -0.81], "species'_gain_of_bader_electrons_with_the_hole": 0.45, "correction_for_the_hole's_images_already_included_eV": 2.55}}, {"line": "Cl 2p3/2", "atom": "Cl4", "which_is": "Cl in Cl2OW, bonded to W", "atoms_like_it_with_itself": 2, "bond_lengths_ang": {"W": [2.23]}, "height_over_the_clean_face's_outermost_heavy_atom_ang": 3.3, "doubt": "Its energy was slow to settle, probably as electrons drifted into a level that the hole pulls down. So every functional's value may include some or all of that transfer, and a measured line may be split, or lie higher. ", "binding_energy_eV": {"r²SCAN": 204.43, "HSE06": 204.34, "PBEsol": 204.45}, "shifts": [{"from": "free WOCl4's Cl bonded to W", "eV": {"r²SCAN": -1.58, "HSE06": -1.71, "PBEsol": -1.56}, "initial-state_part_in_r²SCAN_eV": 0.21, "final-state_part_in_r²SCAN_eV": -1.79}], "in_r²SCAN": {"bader_charge_without_and_with_the_hole_e": [-0.48, 0.1], "species'_gain_of_bader_electrons_with_the_hole": 0.54, "correction_for_the_hole's_images_already_included_eV": 2.85}}, {"line": "Si 2p3/2", "atom": "Si5", "which_is": "surface Si bonded to 3 Si, and to O of the species", "atoms_like_it_with_itself": 1, "bond_lengths_ang": {"Si": [2.35, 2.36, 2.55], "species O": [1.72]}, "height_over_the_clean_face's_outermost_heavy_atom_ang": -0.3, "binding_energy_eV": {"r²SCAN": 105.5, "HSE06": 105.52, "PBEsol": 105.5}, "shifts": [{"from": "the substrate's own line", "eV": {"r²SCAN": 1.25, "HSE06": 1.23, "PBEsol": 1.16}, "initial-state_part_in_r²SCAN_eV": 1.03, "final-state_part_in_r²SCAN_eV": 0.22}], "in_r²SCAN": {"bader_charge_without_and_with_the_hole_e": [0.54, -0.21], "correction_for_the_hole's_images_already_included_eV": 2.45}}, {"line": "Si 2p3/2", "atom": "Si6", "which_is": "surface Si bonded to 3 Si, and to Cl of the species", "atoms_like_it_with_itself": 2, "bond_lengths_ang": {"Si": [2.35, 2.35, 2.42], "species Cl": [2.07]}, "height_over_the_clean_face's_outermost_heavy_atom_ang": -0.3, "binding_energy_eV": {"r²SCAN": 105.13, "HSE06": 105.2, "PBEsol": 105.14}, "shifts": [{"from": "the substrate's own line", "eV": {"r²SCAN": 0.89, "HSE06": 0.9, "PBEsol": 0.8}, "initial-state_part_in_r²SCAN_eV": 0.66, "final-state_part_in_r²SCAN_eV": 0.23}], "in_r²SCAN": {"bader_charge_without_and_with_the_hole_e": [0.69, -0.51], "range_of_the_like_atoms'_initial-state_shifts_from_this_one_eV": [0.0, 0.23], "correction_for_the_hole's_images_already_included_eV": 2.45}}, {"line": "Si 2p3/2", "atom": "Si7", "which_is": "surface Si bonded to 3 Si, and to W of the species", "atoms_like_it_with_itself": 1, "bond_lengths_ang": {"Si": [2.36, 2.38, 2.55], "species W": [2.33]}, "height_over_the_clean_face's_outermost_heavy_atom_ang": -0.3, "binding_energy_eV": {"r²SCAN": 104.39, "HSE06": 104.44, "PBEsol": 104.51}, "shifts": [{"from": "the substrate's own line", "eV": {"r²SCAN": 0.15, "HSE06": 0.15, "PBEsol": 0.17}, "initial-state_part_in_r²SCAN_eV": 0.06, "final-state_part_in_r²SCAN_eV": 0.09}], "in_r²SCAN": {"bader_charge_without_and_with_the_hole_e": [0.24, -1.02], "correction_for_the_hole's_images_already_included_eV": 2.47}}], "agreement_of_the_functionals": {"shifts_whose_sign_they_agree_on": 7, "shifts_whose_sign_they_disagree_on": 0, "their_mean_span": "0.19 eV, or 10% of the shifts' mean size"}, "clean_face's_top_atoms'_binding_energies_in_r²SCAN_eV": ["Si bonded to 3 Si, 0.0 Å deep: 103.74", "Si bonded to 4 Si, 1.5 Å deep: 104.27", "Si bonded to 3 Si, 0.7 Å deep: 104.46"], "structure": {"about": "In Å, with z along the outward normal. The atoms with lines are numbered, and the rest of the species and the slab's nearest atoms follow.", "cell_ang": [[10.872, 0.0, 0.0], [0.0, 10.872, 0.0], [0.0, 0.0, 23.0]], "atoms": ["W1 0.00 0.00 0.00", "Cl2 4.22 1.67 -0.21", "O3 -1.19 1.34 -0.46", "Cl4 1.62 0.20 1.51", "Si5 -0.97 1.18 -2.16", "Si6 3.62 2.17 -2.12", "Si7 0.88 -0.58 -2.08", "Cl -1.05 -2.00 0.23", "Cl 1.37 4.33 -0.13", "Si 1.89 3.85 -2.08", "Si 2.64 0.39 -3.31", "Si 5.38 3.17 -3.31", "Si -2.77 0.16 -3.29", "Si 0.06 2.98 -3.29", "Si -0.11 -2.33 -3.35", "Si -2.08 -3.04 -2.35", "Si -3.74 -1.42 -1.78", "Si -1.40 -1.00 -4.81", "Si 4.05 4.37 -4.82", "Si 1.34 1.68 -4.79"]}, "run_times": ["the ground state of a slab in VASP, in PBEsol and then r²SCAN, with its answer to a field (78 atoms): 792 s on 16 vCPUs (AMD EPYC).", "the ground state of a slab in VASP, in PBEsol and then r²SCAN and then HSE06 (78 atoms): 1,102 s on 16 vCPUs (AMD EPYC).", "a core hole of a slab in VASP, in PBEsol and then r²SCAN, 7 runs (78 atoms): 324 to 724 s each on 16 vCPUs (AMD EPYC, Intel Xeon).", "a core hole of a slab in VASP, in PBEsol and then r²SCAN and then HSE06, 7 runs (78 atoms): 370 to 677 s each on 16 vCPUs (AMD EPYC, Intel Xeon)."]}